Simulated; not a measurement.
{"subject": "A step of wet etching: the Si–C bond of Si(OH)₃–CH₂SiH₃, attacked in water by H₃O⁺ (hydrolysis), with no further water molecules", "context": "The cluster is a free molecule that stands for one site of SiC or SiCO, with no lattice to hold it. The etchant is met in acid baths. Clusters and etchants are crossed systematically, so this needn't be a workable etch, and one step's rate isn't a film's etch rate.", "cluster_smiles": "O[Si:1](O)(O)[CH2:2][SiH3]", "etchant_smiles": "[OH3+:3]", "numbered_atoms": "1 is the centre, 2 leaves it, and 3 or an atom like it attacks. Protons on N, O, S and halogens are free to move, so the names are of the starting forms.", "total_charge": 1, "method": {"search": "A learned potential (OrbMol-v2), with a correction for the solvent that we fitted to DFT, searched at random for the complexes, intermediates and saddles, with protons passing directly or by way of the other molecules. It kept only paths on which the named etchant breaks the named bond, though a water may bind the centre too, and which leave the cluster's other bonds whole. So an attack by another of the molecules, on another bond or on a capping group may be faster. Most of that search ran on a quicker network that we taught to copy the potential, which then refined the lowest. All structures are closed shells, so no path by way of radicals, or of the solid's own electrons and holes, was searched.", "structures_and_vibrations": "B3LYP-D4 in PySCF, in a C-PCM continuum of water with SMD's radii (but at least 2 Å for metals), then converged the lowest candidates, followed each saddle downhill to both its ends by relaxations in short steps, and gave the vibrations, by differences of its forces. Its basis is def2-SVP on H to F, and def2-TZVP on heavier atoms without the main groups' f functions, with diffuse functions on N, chalcogens and halogens. Every structure, vibration and energy here is from DFT or beyond. ", "energies": "Final energies are single points by PySCF, in the def2-TZVPD basis with density fitting, in SMD's continuum of water at 25 °C, with SMD18's radii for Br and I and at least 2 Å for each metal. Elements past Kr have def2's scalar-relativistic core potentials, and there is no other relativity, no spin–orbit coupling and no counterpoise correction. The second continuum is C-PCM, with 1.2 times the van der Waals radii (1.32 Å for H, and at least 2.4 Å for metals) and no surface tensions. The values in a vacuum are on the same structures. There most ions with two or more negative charges don't bind their last electrons, which only the basis holds in. CCSD(T) is a composite estimate of its basis limit in a vacuum, with ωB97M-V's solvation energy added: Hartree–Fock in quadruple zeta, MP2's correlation extrapolated from triple and quadruple zeta (both by PySCF), and Psi4's DLPNO-CCSD(T) less its local MP2 in triple zeta, with its normal cut-offs, but for a tight one on pairs and looser ones on triples. The bases are jun-cc-pV(n+d)Z for H, B to F and Al to Cl, cc-pwCVnZ for the d block, and aug-cc-pwCVnZ less its highest diffuse shell for the heavier p block, with core potentials from Cu on. The d block's outer cores and the heavier p block's d shells are correlated, and other cores are frozen. On 14 small reactions of ours, the local approximation was 0.014 eV (0.6% of their mean size) from canonical CCSD(T) on average, and at most 0.04 eV (3%), and bound every complex a little too weakly.", "charges_and_bond_orders": "Charges, Wiberg's bond orders (both in intrinsic atomic orbitals) and frontier levels are ωB97M-V's in SMD. Atoms are numbered by their lines in that point's own structure, and angles are in degrees.", "free_energies": "A free energy adds to each method's energy the zero-point and thermal terms of a rigid rotor and harmonic oscillator, with Grimme's free-rotor entropy for soft modes, at 1 mol/L. Each state is the lowest arrangement that was found for it, with no symmetry number or entropy of conformers, so values are for one bond. Changes of conformer and of hydrogen bonds, the moves of protons away from an intermediate's centre or within the reactants' and products' complexes, and a metal's uptake of water are all taken to be fast.", "barriers_and_rates": "The barrier is the largest rise in free energy along the path, from the separate reactants, their complex, or any intermediate that is reached before that rise's top. B3LYP-D4, with estimated thermal terms, judges which minima off the path are so reached. But where such a minimum seemed deep enough to raise the barrier, and its way in lay within about 30 kJ/mol of that top, ωB97M-V at 25 °C settles it for all methods. Every method's barrier is along the path that is lowest by ωB97M-V, which needn't be its own lowest. Rates are Eyring's, with no tunnelling or recrossing. The continuum is that of pure water at 25 °C at every temperature, which is a rough stand-in for a hot or concentrated bath, and its own entropy is counted in the energy. Bringing molecules together costs a gas's entropy here, so a barrier from the separate reactants probably grows too fast with temperature, by roughly 15 kJ/mol in 100 K, and these rates give no reliable activation energy."}, "known_errors": "These calculations missed their check against measurements, in every method. On 31 measured rates of molecules in water, ωB97M-V's barriers are 13 kJ/mol (17%) off on average, which is over a hundredfold in rate. It orders 49 of 53 clearly different pairs of molecules' rates rightly, but its differences are about as far off as the measured ones are large. Against 19 etch rates of Si, Ge and their compounds, each taken as one site's barrier, it's 27 kJ/mol (30%) off, and orders only 16 of 21 clear pairs rightly, so it doesn't predict selectivities. Its 22 activation energies are 30 kJ/mol (51%) too low on average. No molecule tested an oxidation, fluoride's attack on Si, or any bond of Si or Ge but Si–O, and nothing tested HfO₂, ZrO₂, a low-k film or any III–V compound but AlN. The continuum alone hydrates a small ion too weakly, so with few waters the separate reactants lie too high, by tens of kJ/mol where there are none, and the levels above them are too low. The barrier can still be much higher, with so little water to carry a proton or hydrate the group that leaves. Water's own path also runs in such a bath, so a barrier above water's doesn't mean that this etchant slows the step. In our own tests, three new searches in place of the one, with an earlier and less thorough way of following them up, moved 102 barriers by 4 kJ/mol (6%) on average, 13 of them by over 10, and by at most 26. Converging and vibrating the structures again in a triple-zeta basis on every atom moved 21 smaller cases' barriers by 1.2 kJ/mol (1.4%) on average, and by at most 4. The forces leave out the grid's response. Adding it, on a finer grid, moved 34 structures' free energies by 0.3 kJ/mol on average (0.4% of a typical barrier), and by at most 3.", "separate_reactants": {"about": "The zero of every level is the cluster alone at 1 mol/L, and the etchant together with its waters at 1 mol/L, each in the continuum.", "cluster": {"centre": "Si2", "centre's_charge": 1.86, "centre's_neighbours": [{"atoms": "Si2–C5", "group": "CH₂(Si), which leaves", "length_ang": 1.842, "bond_order": 0.78, "charge": -1.14}, {"atoms": "Si2–O1", "group": "OH", "length_ang": 1.65, "bond_order": 0.75, "charge": -0.92, "hydrogen_bonds_accepted": 0, "angle_from_the_leaving_atom": 107}, {"atoms": "Si2–O3", "group": "OH", "length_ang": 1.645, "bond_order": 0.75, "charge": -0.92, "hydrogen_bonds_accepted": 0, "angle_from_the_leaving_atom": 108}, {"atoms": "Si2–O4", "group": "OH", "length_ang": 1.652, "bond_order": 0.75, "charge": -0.91, "hydrogen_bonds_accepted": 0, "angle_from_the_leaving_atom": 115}], "highest_filled_eV": -10.857, "lowest_empty_eV": 0.716}, "etchant_with_its_waters": {"molecules": "H₃O⁺", "highest_filled_eV": -15.674}}, "mechanism": "direct: no adduct of the new group was found to lie on the path", "lowest_path_found": [{"point": "the reactants' complex", "molecules": "Si₂CH₈O₃ + H₃O⁺", "free_energy_at_25_C_kJ_per_mol": {"ωB97M-V": -4.2, "PBE0-D3(BJ)": -12.8, "r²SCAN-D4": -10.2, "LC-ωPBE-D3(BJ)": -7.9, "CCSD(T)": -0.4, "ωB97M-V in C-PCM": -13.9}, "energy_without_thermal_terms_by_ωB97M-V_kJ_per_mol": -42.3, "centre": "Si2", "centre's_charge": 1.87, "centre's_neighbours": [{"atoms": "Si2–C5", "group": "CH₂(Si), which leaves", "length_ang": 1.837, "bond_order": 0.79, "charge": -1.15}, {"atoms": "Si2–O1", "group": "OH", "length_ang": 1.679, "bond_order": 0.64, "charge": -0.83, "hydrogen_bonds_accepted": 1, "angle_from_the_leaving_atom": 112}, {"atoms": "Si2–O3", "group": "OH", "length_ang": 1.638, "bond_order": 0.78, "charge": -0.9, "hydrogen_bonds_accepted": 0, "angle_from_the_leaving_atom": 115}, {"atoms": "Si2–O4", "group": "OH", "length_ang": 1.636, "bond_order": 0.77, "charge": -0.91, "hydrogen_bonds_accepted": 0, "angle_from_the_leaving_atom": 108}]}, {"point": "saddle 1", "what": "Between the two ends of its descents, H17 moves from O7 to C5.", "unstable_mode_per_cm": "1255i", "that_mode_mostly_changes": ["C5–H17", "O7–H17"], "free_energy_at_25_C_kJ_per_mol": {"ωB97M-V": 119.7, "PBE0-D3(BJ)": 107.4, "r²SCAN-D4": 103.4, "LC-ωPBE-D3(BJ)": 114.2, "CCSD(T)": 128.6, "ωB97M-V in C-PCM": 102.6}, "energy_without_thermal_terms_by_ωB97M-V_kJ_per_mol": 88.9, "centre": "Si2", "centre's_charge": 1.92, "centre's_neighbours": [{"atoms": "Si2–C5", "group": "CH₂(Si), which leaves", "length_ang": 1.902, "bond_order": 0.59, "charge": -1.15}, {"atoms": "Si2–O1", "group": "OH", "length_ang": 1.627, "bond_order": 0.77, "charge": -0.91, "hydrogen_bonds_accepted": 0, "angle_from_the_leaving_atom": 112}, {"atoms": "Si2–O3", "group": "OH", "length_ang": 1.627, "bond_order": 0.78, "charge": -0.9, "hydrogen_bonds_accepted": 0, "angle_from_the_leaving_atom": 105}, {"atoms": "Si2–O4", "group": "OH", "length_ang": 1.629, "bond_order": 0.78, "charge": -0.9, "hydrogen_bonds_accepted": 0, "angle_from_the_leaving_atom": 108}], "other_changing_bonds": [{"atoms": "C5–H17", "length_ang": 1.417, "bond_order": 0.38}, {"atoms": "O7–H17", "length_ang": 1.249, "bond_order": 0.39}]}, {"point": "intermediate 1", "what": "an intermediate with the bond whole", "molecules": "Si₂CH₉O₃⁺ + H₂O", "free_energy_at_25_C_kJ_per_mol": {"ωB97M-V": 83.2, "PBE0-D3(BJ)": 74.8, "r²SCAN-D4": 71.6, "LC-ωPBE-D3(BJ)": 82.4, "CCSD(T)": 88.6, "ωB97M-V in C-PCM": 61.2}, "energy_without_thermal_terms_by_ωB97M-V_kJ_per_mol": 55.2, "centre": "Si2", "centre's_charge": 1.98, "centre's_neighbours": [{"atoms": "Si2–C5", "group": "CH₃(Si), which leaves", "length_ang": 2.049, "bond_order": 0.37, "charge": -1.03}, {"atoms": "Si2–O1", "group": "OH", "length_ang": 1.592, "bond_order": 0.87, "charge": -0.92, "hydrogen_bonds_accepted": 0, "angle_from_the_leaving_atom": 106}, {"atoms": "Si2–O3", "group": "OH", "length_ang": 1.61, "bond_order": 0.82, "charge": -0.89, "hydrogen_bonds_accepted": 0, "angle_from_the_leaving_atom": 106}, {"atoms": "Si2–O4", "group": "OH", "length_ang": 1.611, "bond_order": 0.81, "charge": -0.89, "hydrogen_bonds_accepted": 0, "angle_from_the_leaving_atom": 105}], "imaginary_modes_counted_as_real_per_cm": ["24i"]}, {"point": "saddle 2", "what": "Between the two ends of its descents, Si2–O7 forms and Si2–C5 breaks.", "unstable_mode_per_cm": "63i", "that_mode_mostly_changes": ["Si2–O7"], "free_energy_at_25_C_kJ_per_mol": {"ωB97M-V": 90.9, "PBE0-D3(BJ)": 89.7, "r²SCAN-D4": 84.4, "LC-ωPBE-D3(BJ)": 93.9, "CCSD(T)": 98.0, "ωB97M-V in C-PCM": 67.6}, "energy_without_thermal_terms_by_ωB97M-V_kJ_per_mol": 60.9, "centre": "Si2", "centre's_charge": 1.95, "centre's_neighbours": [{"atoms": "Si2–C5", "group": "CH₃(Si), which leaves", "length_ang": 2.029, "bond_order": 0.4, "charge": -1.02}, {"atoms": "Si2–O1", "group": "OH", "length_ang": 1.615, "bond_order": 0.8, "charge": -0.89, "hydrogen_bonds_accepted": 0, "angle_from_the_leaving_atom": 99}, {"atoms": "Si2–O3", "group": "OH", "length_ang": 1.615, "bond_order": 0.8, "charge": -0.89, "hydrogen_bonds_accepted": 0, "angle_from_the_leaving_atom": 105}, {"atoms": "Si2–O4", "group": "OH", "length_ang": 1.618, "bond_order": 0.8, "charge": -0.89, "hydrogen_bonds_accepted": 0, "angle_from_the_leaving_atom": 98}, {"atoms": "Si2–O7", "group": "OH₂", "length_ang": 2.708, "bond_order": 0.09, "charge": -0.76, "hydrogen_bonds_accepted": 0, "angle_from_the_leaving_atom": 172}]}, {"point": "the products' complex", "molecules": "SiH₅O₄⁺ + SiCH₆", "free_energy_at_25_C_kJ_per_mol": {"ωB97M-V": -30.4, "PBE0-D3(BJ)": -28.7, "r²SCAN-D4": -33.7, "LC-ωPBE-D3(BJ)": -28.4, "CCSD(T)": -28.5, "ωB97M-V in C-PCM": -41.2}, "energy_without_thermal_terms_by_ωB97M-V_kJ_per_mol": -65.1, "centre": "Si2", "centre's_charge": 2.01, "centre's_neighbours": [{"atoms": "Si2–C5", "group": "CH₃(Si), which leaves", "length_ang": 4.343, "bond_order": 0, "charge": -0.88}, {"atoms": "Si2–O1", "group": "OH", "length_ang": 1.601, "bond_order": 0.82, "charge": -0.89, "hydrogen_bonds_accepted": 0}, {"atoms": "Si2–O3", "group": "OH", "length_ang": 1.602, "bond_order": 0.82, "charge": -0.89, "hydrogen_bonds_accepted": 0}, {"atoms": "Si2–O4", "group": "OH", "length_ang": 1.601, "bond_order": 0.82, "charge": -0.89, "hydrogen_bonds_accepted": 0}, {"atoms": "Si2–O7", "group": "OH₂", "length_ang": 1.765, "bond_order": 0.48, "charge": -0.67, "hydrogen_bonds_accepted": 0}], "imaginary_modes_counted_as_real_per_cm": ["44i"]}], "barrier": {"at_25_C_kJ_per_mol": {"ωB97M-V": 123.9, "PBE0-D3(BJ)": 120.1, "r²SCAN-D4": 113.5, "LC-ωPBE-D3(BJ)": 122.2, "CCSD(T)": 129.0, "ωB97M-V in C-PCM": 116.5}, "range_over_the_methods_kJ_per_mol": 15.5, "that_range_as_percent_of_ωB97M-V's_barrier": 13, "by_ωB97M-V_it_runs": "from the reactants' complex to saddle 1", "its_parts_by_ωB97M-V_kJ_per_mol": {"energy_in_a_vacuum": 94.2, "the_continuum": 36.9, "zero_point_energy": -9.5, "thermal_enthalpy": -1.2, "minus_T_times_entropy": 3.4}, "the_same_rise_by_the_structures'_B3LYP-D4_kJ_per_mol": 130.6}, "rates": [{"celsius": 25, "barrier_by_ωB97M-V_kJ_per_mol": 123.9, "log10_of_the_rate_per_second_with_1_mol_per_L_of_etchant": {"ωB97M-V": -8.9, "PBE0-D3(BJ)": -8.3, "r²SCAN-D4": -7.1, "LC-ωPBE-D3(BJ)": -8.6, "CCSD(T)": -9.8, "ωB97M-V in C-PCM": -7.6}, "log10_of_the_dilute_rate_constant_from_the_separate_reactants_by_ωB97M-V_L_per_mol_s": -8.2}, {"celsius": 80, "barrier_by_ωB97M-V_kJ_per_mol": 126.7, "log10_of_the_rate_per_second_with_1_mol_per_L_of_etchant": {"ωB97M-V": -5.9, "PBE0-D3(BJ)": -5.0, "r²SCAN-D4": -4.0, "LC-ωPBE-D3(BJ)": -5.3, "CCSD(T)": -7.2, "ωB97M-V in C-PCM": -4.4}}, {"celsius": 160, "barrier_by_ωB97M-V_kJ_per_mol": 136.6, "log10_of_the_rate_per_second_with_1_mol_per_L_of_etchant": {"ωB97M-V": -3.5, "PBE0-D3(BJ)": -2.0, "r²SCAN-D4": -1.5, "LC-ωPBE-D3(BJ)": -2.9, "CCSD(T)": -4.6, "ωB97M-V in C-PCM": -1.5}}], "net_reaction": {"about": "That bond's reaction with the neutral reagent, between separate molecules in the continuum with no explicit water, each at 1 mol/L but for water, which is pure. Against eight measured equilibria, ωB97M-V's net reactions are 28 kJ/mol (109%) too favourable for the four in which HF replaces a borate's OH, and 6 (47%) off on average for the rest.", "smiles": "O + O[Si](O)(O)C[SiH3] >> C[SiH3] + O[Si](O)(O)O", "free_energy_at_25_C_kJ_per_mol": {"ωB97M-V": -95.7, "PBE0-D3(BJ)": -90.2, "r²SCAN-D4": -100.4, "LC-ωPBE-D3(BJ)": -89.5, "CCSD(T)": -96.1, "ωB97M-V in C-PCM": -101.7}, "energy_without_thermal_terms_by_ωB97M-V_kJ_per_mol": -82.9}, "starts_in_the_search": 10456, "series": ["Si–CH₂SiH₃, with OH or F on the centre, in which what changes is the number of F groups on the centre", "Si(OH)₃ bound to a bridging C, in which what changes is the group that leaves", "Si(OH)–CH₂SiH₃, with OH or CH₂SiH₃ on the centre, in which what changes is the number of CH₂SiH₃ groups on the centre", "Si(OH)₃ bound to SiH₃ through a bridge, in which what changes is the bridge", "Si(OH)₃–CH₂SiH₃ with each etchant"], "structures_ang": {"the separate cluster": ["O -1.089 -1.054 -1.231", "Si 0.405 -0.538 -0.759", "O 1.176 -1.625 0.206", "O 1.382 -0.367 -2.080", "C 0.154 1.007 0.211", "Si -0.851 0.900 1.792", "H -1.162 -1.797 -1.848", "H 1.518 -2.446 -0.178", "H 1.048 0.132 -2.840", "H -0.332 1.747 -0.449", "H 1.149 1.413 0.467", "H -0.219 -0.029 2.763", "H -0.950 2.239 2.430", "H -2.228 0.418 1.516"], "the reactants' complex": ["O 0.295 -0.387 1.550", "Si -0.986 0.277 0.692", "O -2.228 0.151 1.753", "O -0.534 1.816 0.371", "C -1.254 -0.579 -0.911", "Si 0.085 -0.392 -2.217", "O 2.704 -0.062 1.096", "H 0.153 -1.178 2.097", "H -3.137 0.303 1.450", "H -0.367 2.436 1.098", "H -2.206 -0.226 -1.347", "H -1.384 -1.655 -0.697", "H 1.423 -0.705 -1.648", "H 0.115 0.996 -2.741", "H -0.167 -1.319 -3.349", "H 2.845 -0.120 0.130", "H 2.984 0.831 1.377", "H 1.658 -0.187 1.296"], "saddle 1": ["O -1.541 1.777 0.058", "Si -0.697 0.774 1.022", "O 0.681 1.503 1.488", "O -1.682 0.326 2.239", "C -0.127 -0.794 0.110", "Si 0.767 -1.985 -1.127", "O 1.074 0.926 -1.532", "H -2.469 1.592 -0.156", "H 0.650 2.314 2.020", "H -1.375 -0.287 2.925", "H -1.142 -1.207 -0.051", "H 0.312 -1.266 1.012", "H 2.224 -1.763 -1.038", "H 0.406 -3.341 -0.667", "H 0.259 -1.734 -2.491", "H 1.719 1.501 -1.078", "H 0.496 0.158 -0.734", "H 0.446 1.507 -2.000"], "intermediate 1": ["O 0.258 -0.757 1.975", "Si 1.033 -1.000 0.606", "O 2.629 -0.804 0.693", "O 0.663 -2.401 -0.098", "C 0.356 0.442 -0.682", "Si -0.329 1.825 -1.899", "O -2.319 -0.461 2.123", "H -0.748 -0.657 2.027", "H 3.034 -0.038 1.131", "H -2.810 -1.219 1.765", "H 1.061 0.015 -1.414", "H 0.725 1.163 0.066", "H -1.335 2.580 -1.130", "H 0.835 2.648 -2.276", "H -0.912 1.104 -3.046", "H -0.629 -0.033 -0.539", "H -2.622 0.300 1.601", "H 1.110 -2.709 -0.903"], "saddle 2": ["O 1.289 -0.932 -0.910", "Si 0.174 0.204 -0.635", "O -1.090 0.058 -1.630", "O 0.608 1.700 -0.197", "C -0.491 -0.452 1.168", "Si -1.080 -1.122 2.918", "O 1.368 1.234 -2.836", "H 1.784 -0.865 -1.745", "H -1.781 0.739 -1.662", "H 0.963 2.255 -0.914", "H -0.749 -1.387 0.645", "H 0.545 -0.283 1.508", "H -2.507 -1.458 2.761", "H -0.245 -2.303 3.204", "H -0.856 -0.019 3.872", "H -1.200 0.391 1.154", "H 2.321 1.225 -3.018", "H 0.949 1.017 -3.683"], "the products' complex": ["O 0.041 3.610 0.064", "Si 0.195 2.046 0.367", "O -1.050 1.460 1.188", "O 1.702 1.819 0.856", "C -1.127 -2.077 0.021", "Si 0.725 -2.306 -0.098", "O 0.110 1.145 -1.149", "H -0.815 4.021 -0.134", "H -1.144 0.527 1.442", "H 2.054 0.939 1.067", "H -1.440 -1.996 1.075", "H -1.654 -2.933 -0.431", "H 1.443 -1.206 0.604", "H 1.149 -3.586 0.528", "H 1.180 -2.312 -1.514", "H -1.444 -1.163 -0.504", "H 0.805 1.174 -1.839", "H -0.732 0.838 -1.544"]}, "run_times": ["search by a learned potential (OrbMol-v2) plus a model of solvation, 2 runs (14 to 18 atoms): 36 to 1,140 s each on 16 vCPUs (AMD EPYC).", "convergence of saddles, with the descents to their ends, by B3LYP-D4 in C-PCM water, in PySCF, 2 runs (18 atoms): 386 to 486 s each on 4 vCPUs (AMD EPYC).", "relaxation of the lowest candidates by B3LYP-D4 in C-PCM water, in PySCF, 8 runs (3 to 18 atoms): 15 to 429 s each on 4 vCPUs (AMD EPYC, Intel Xeon).", "vibrations by B3LYP-D4 in C-PCM water, in PySCF, 5 runs (18 atoms): 197 to 253 s each on 16 vCPUs (AMD EPYC, Intel Xeon).", "vibrations by B3LYP-D4 in C-PCM water, in PySCF, 5 runs (3 to 14 atoms): 7 to 440 s each on 4 vCPUs (AMD EPYC, Intel Xeon).", "search by a learned potential (OrbMol-v2) plus a model of solvation, 4 runs (3 to 9 atoms): 10 to 208 s each on 4 vCPUs (AMD EPYC, Intel Xeon).", "def2-TZVPD single points in PySCF, in four functionals in SMD water, and in ωB97M-V also in C-PCM and a vacuum, 10 runs (3 to 18 atoms): 18 to 497 s each on 4 vCPUs (AMD EPYC, Intel Xeon)."]}